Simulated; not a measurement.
{"formula": "MgZrRh", "space_group": "P4/nmm", "property": "optical response and colour of a metal", "method": {"name": "r²SCAN", "program": "dft", "known_error": "In our tests on 21 metals, its reflectance near 633 nm missed the measured one by 4 percentage points in the median, but by 19 to 28 in copper, TiN and AuAl₂, and in an earlier test by 38 in VN."}, "notes": ["The spectrum is that of independent particles, without local fields or spin–orbit coupling. The free electrons' damping isn't calculated, but taken as 0.1 eV. The transitions between bands are smeared by 0.1 eV, and their lifetimes, which would smooth peaks and dips, are left out.", "A reflectance is a flat surface's at normal incidence, and the colour is that of its mirror reflection in daylight. They and ε are means over polarisations. The film is free-standing and has that mean ε, and the sunlight is AM1.5G. The sphere is far smaller than the wavelength, and a value for a range is a mean over photon energy. The dip is the lowest clear local minimum from 390 to 750 nm, and its place is only rough.", "The lowest plasmon is taken as the first energy at which ε₁ rises through zero with an ε₂ under 2, or under 5 if that zero is sharp. The strongest peak of energy loss can lie far higher. Over 8 eV ε₁ often grazes zero, so the plasmon can be many eV wide, and another zero could have counted. Its energy hasn't been tested against measurement."], "caution": "The crystal's structure or ground state is in some doubt; see the notes after the results.", "values": {"unscreened_plasma_energy_of_free_electrons_eV": 3.59, "least_unscreened_plasma_energy_over_polarisations_eV": 2.85, "polarisation_of_plasmon_and_onset": "across c", "lowest_plasmon_eV": 11.79, "interband_onset_eV": null, "reflectance_percent": {"450 nm": 57, "550 nm": 53, "633 nm": 51, "650 nm": 52}, "permittivity_at_633_nm": {"ε1": 4.7, "ε2": 21}, "dip_in_reflectance": {"wavelength_nm": 580, "reflectance_percent": 50}, "interband_ε2": {"0.5 eV": 77, "0.75 eV": 51, "1 eV": 33, "1.25 eV": 24, "1.5 eV": 20, "2 eV": 21, "3 eV": 17, "5 eV": 8.2}, "colour_CIELAB": {"L*": 78, "a*": -1, "b*": -4, "C*": 4}, "sunlight_absorbed_by_an_opaque_piece_percent": 43, "daylight_through_a_10_nm_film_percent": 19, "width_of_hyperbolic_range_eV": 0.0, "absorption_of_a_small_sphere_in_water_um2_per_um3": {"400 to 700 nm": 12, "700 to 1350 nm": 5.6}, "mean_interband_ε2_from_800_to_2500_nm": 39}, "structure": {"origin_choice": 2, "cell": {"a": 3.271, "c": 10.198}, "sites": [["Mg", "2c", 0.25, 0.25, 0.0969], ["Zr", "2c", 0.25, 0.25, 0.3972], ["Rh", "2c", 0.25, 0.25, 0.7493]], "relaxed_in": "r²SCAN", "starting_structure": "a calculated one from the Open Quantum Materials Database"}, "ground_state": {"method": "r²SCAN", "program": "dft", "energy_above_hull_meV_per_atom": 25, "magnetic_order": "none"}, "notes_on_the_results": {"notes": ["The free electrons' plasma energy is 3.59 eV (3.9 across c and 2.8 along c). The plasmon is given for light polarised across c, where the crystal conducts best. That polarisation's ε₁ first rises through zero at 1.38 eV, but with an ε₂ of 21 that is too damped to count as a plasmon. The lowest zero that is sharp, or has little loss, is the plasmon at 11.79 eV.", "Up to 8 eV, the mean ε₂ of the transitions between bands has a local peak of 78 at 0.5 eV. For light polarised across c, the ε₂ of the transitions between bands is already over 1 at 0.3 eV, the lowest energy that is looked at, so no onset is given. A clear window, in which it stays under 1 just above the plasmon, is looked for only where the plasmon lies under 5 eV.", "At 633 nm, depending on the polarisation, it reflects 49% across c and 55% along c, a contrast of 5 points by the unrounded values.", "The absorption of a small sphere of it in water has no strong, clear peak between 0.5 and 5 eV, but rises to 67 μm² per μm³ by 5 eV. The sphere's plasmon needs ε₁ near −3.5 and a small ε₂.", "From 0.3 eV, the lowest energy that is looked at, to 1.37 eV, ε₁ is negative for one polarisation and positive for another, and that is the widest of several such stretches. But to count as hyperbolic it has to be larger in size than ε₂ in both, and no such range is 0.05 eV wide. Within that stretch it comes nearest at 0.36 eV, where ε is −25 + 83i across c and 21 + 72i along c.", "The remaining notes are on the crystal's structure and ground state.", "The crystal lies 25 meV per atom above another structure of this formula, one built by analogy with a form of MgRhGe, in space group Pnma."]}, "run_times": {"this_property": ["r²SCAN single point with independent-particle optics (6 atoms, 588 k-points, 53 empty bands, k·p interpolation between the k-points): 11 min on 4 vCPUs (AMD EPYC)."]}}